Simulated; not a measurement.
{"formula": "Na3Li3MgI8", "space_group": "R-3m", "property": "relaxed structure and formation energy", "method": {"name": "r²SCAN+rVV10", "program": "our DFT code"}, "notes": ["A learned potential took the relaxation's first steps, and DFT finished it. No distortion of lower symmetry was looked for, except any that an order of spins or orbitals brings, so the crystal may be unstable against one.", "The values with spin–orbit coupling rest on a further run, with no atom moved. All the others leave it out. In our tests on six compounds, our DFT code and VASP differed by 0.01 eV per atom on average in the coupling's effect on the formation energy.", "The hull is built from a list of measured and predicted phases of these elements, in the same method. Most of those were relaxed by a learned potential and then loosely by DFT, which in a few left the potential's cell as it was.", "A label such as I1 counts that element's sites, in the structure's order.", "The formation energy is relative to bcc Na, bcc Li, hcp Mg and solid I₂.", "Our list of phases has no other structure of this formula, so none was compared.", "The gap of a halide in r²SCAN+rVV10 is typically 25 to 35% too narrow, by our tests.", "With spin–orbit coupling a gap in r²SCAN+rVV10 is usually too narrow, so it needn't be nearer the real one than the gap without."], "structure": {"cell": {"a": 8.608, "c": 21.734}, "sites": [["Na", "9d", 0.5, 0, 0.5], ["Li", "9e", 0.5, 0, 0], ["Mg", "3a", 0, 0, 0], ["I", "6c", 0, 0, 0.2558], ["I", "18h", 0.1641, 0.8359, 0.0762]], "relaxed_in": "r²SCAN+rVV10", "before_relaxation": {"source": "a calculated one from the Alexandria database", "space_group": "R-3m", "cell": {"a": 8.721, "c": 22.253}, "sites": [["Na", "9d", 0.5, 0, 0.5], ["Li", "9e", 0.5, 0, 0], ["Mg", "3a", 0, 0, 0], ["I", "6c", 0, 0, 0.2568], ["I", "18h", 0.1628, 0.8372, 0.0747]]}}, "values": {"formation_energy_eV_per_atom": -1.371, "energy_above_hull_meV_per_atom": 8, "cohesive_energy_eV_per_atom": 2.82, "band_gap_eV": 4.09, "gap_is_direct": true, "least_direct_gap_eV": 4.09, "density_g_per_cm3": 4.03, "volume_Å3_per_atom": 30.99, "magnetic_order": "none", "formation_energy_with_spin_orbit_eV_per_atom": -1.356, "band_gap_with_spin_orbit_eV": 3.75, "least_direct_gap_with_spin_orbit_eV": 3.75, "dimensions_of_bonding": 3, "is_polar": false, "nearest_neighbours_Å": {"Mg–I": 2.95, "Li–I": 3.0, "Na–I": 3.15}, "neighbours": {"Na": "6 I at 3.15 Å [NaI₆ octahedron, angles 84 to 96°]", "Li": "6 I at 3.00 Å [LiI₆ octahedron, angles 87 to 93°]", "Mg": "6 I at 2.95 Å [MgI₆ octahedron]", "I1": "3 Li at 3.00 Å and 3 Na at 3.15 Å", "I2": "1 Mg at 2.95 Å, 2 Li at 3.00 Å and 2 Na at 3.15 Å"}, "lowest_mixture_of_other_formulas": [{"formula": "NaI", "space_group": "Fm-3m", "share_of_atoms": 0.4, "formation_energy_eV_per_atom": -1.472, "structure_is_from": "the Materials Project"}, {"formula": "Li2MgI4", "space_group": "Cmmm", "share_of_atoms": 0.35, "formation_energy_eV_per_atom": -1.304, "structure_is_by_analogy": true}, {"formula": "Li6MgI8", "space_group": "Fm-3m", "share_of_atoms": 0.25, "formation_energy_eV_per_atom": -1.337, "structure_is_by_analogy": true}], "energy_above_that_mixture_meV_per_atom": 8}, "notes_on_the_results": {"notes": ["Through its 6 I, Na shares edges with 4 Na, 4 Li and 2 Mg, and corners with 6 Li. Through its 6 I, Li shares edges with 4 Na, 4 Li and 2 Mg, and corners with 6 Na. Through its 6 I, Mg shares edges with 6 Na and 6 Li.", "No moments survive from a start with parallel spins.", "The band gap is direct, at Γ."], "on_the_method": {"known_error": "On compounds with a large volume per atom in our tests, it missed measured formation enthalpies by 0.06 eV per atom and volumes by 1.7% on average. Its competing phases and elements may have used any of our builds. Put on one zero, their energies agreed within 0.13 meV per atom in nine of ten, but about one magnetic run in fifty ended in another state."}}, "run_times": {"relaxation_and_ground_state": ["The learned potential PET-MAD, first guess at the structure, which DFT may not use (15 atoms): 7 s on 4 vCPUs (AMD EPYC).", "Our DFT code, r²SCAN+rVV10 single point, 3 runs (15 atoms): from 8 s (16 k-points) to 19 s (108 k-points) on 4 vCPUs (Intel Xeon), summing to 45 s.", "Our DFT code, r²SCAN+rVV10 relaxation (15 atoms, 3×3×3 k-mesh, 5 steps): 4 s on 16 vCPUs (AMD EPYC).", "Our DFT code, r²SCAN+rVV10 single point with band energies (15 atoms, 3×3×3 k-mesh, bands at 35 k-points): 10 s on 16 vCPUs (Intel Xeon).", "Our DFT code, r²SCAN+rVV10 single point with band energies, 3 runs (15 atoms, 3×3×3 k-mesh): from 17 s (bands at 14 k-points) to 28 s (bands at 11 k-points) on 4 vCPUs (Intel Xeon), summing to 72 s.", "Our DFT code, r²SCAN+rVV10+SOC single point with band energies, 2 runs (15 atoms, 16 k-points): 6 s (with a search for the band edges over many further k-points) and 21 s (bands at 10 k-points) on 16 vCPUs.", "Together these used 19 vCPU-minutes."]}}